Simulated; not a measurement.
{"formula": "La2Sc2Sn2O", "space_group": "I4/mmm", "property": "relaxed structure and formation energy", "method": {"name": "r²SCAN", "program": "dft", "known_error": "On alloys and other crystals with few anions or none in our tests, it missed measured formation enthalpies by 0.05 eV per atom and volumes by 1.5% on average. Its competing phases and elements may have used any of our builds. Put on one zero, their energies agreed within 0.13 meV per atom in nine of ten, but about one magnetic run in fifty ended in another state."}, "notes": ["A learned potential took the relaxation's first steps, and DFT finished it. No distortion of lower symmetry was looked for, except any that an order of spins or orbitals brings, so the crystal may be unstable against one.", "The values with spin–orbit coupling rest on a further run, with no atom moved and the spins started along c. All the others leave it out.", "The hull is built from a list of measured and predicted phases of these elements, in the same method. Most of those were relaxed by a learned potential and then loosely by DFT, which in a few left the potential's cell as it was.", "In our tests the cohesive energies of 22 transition metals missed by 0.4 eV per atom on average, and a compound carries its elements' errors in proportion.", "The states at the Fermi level are averaged over about 0.1 eV.", "Our list of phases has no other structure of this formula, so none was compared.", "r²SCAN can give a metal moments that are too large, or that the real one lacks, and can choose the wrong order."], "caution": "Some of these results are doubtful; see the notes after them.", "values": {"formation_energy_eV_per_atom": -1.585, "energy_above_hull_meV_per_atom": 0, "cohesive_energy_eV_per_atom": 5.2, "band_gap_eV": 0.0, "states_at_fermi_level_per_eV_per_atom": 0.33, "unenhanced_sommerfeld_coefficient_mJ_per_K2_per_mol_of_atoms": 0.77, "density_g_per_cm3": 6.03, "volume_Å3_per_atom": 24.44, "magnetic_order": "ferromagnetic", "kind_of_order_is_decided_in_this_method": false, "net_moment_μB_per_formula_unit": 1.84, "formation_energy_with_spin_orbit_eV_per_atom": -1.588, "band_gap_with_spin_orbit_eV": 0.0, "states_at_fermi_level_with_spin_orbit_per_eV_per_atom": 0.31, "dimensions_of_bonding": 3, "is_polar": false, "nearest_neighbours_Å": {"Sc–O": 2.24, "La–O": 2.96, "Sc–Sn": 3.07}, "neighbours": {"La": "1 O at 2.96 Å, 5 Sn (4 at 3.28 and 1 at 3.48 Å) and 4 Sc at 3.71 Å", "Sc": "2 O at 2.24 Å (180° apart), 4 Sn at 3.07 Å, 4 Sc at 3.16 Å and 4 La at 3.71 Å", "Sn": "4 Sc at 3.07 Å and 5 La (4 at 3.28 and 1 at 3.48 Å)", "O": "4 Sc at 2.24 Å and 2 La at 2.96 Å [OSc₄La₂ octahedron]"}, "lowest_mixture_of_other_formulas": [{"formula": "LaScSn", "space_group": "I4/mmm", "share_of_atoms": 0.367, "formation_energy_eV_per_atom": -0.778, "structure_is_by_analogy": true}, {"formula": "La4Sn3", "space_group": "I-43d", "share_of_atoms": 0.286, "formation_energy_eV_per_atom": -0.931, "structure_is_by_analogy": true}, {"formula": "Sc2O3", "space_group": "Ia-3", "share_of_atoms": 0.238, "formation_energy_eV_per_atom": -3.857, "structure_is_from": "the Materials Project"}, {"formula": "Sc5Sn3", "space_group": "P6_3/mcm", "share_of_atoms": 0.109, "formation_energy_eV_per_atom": -0.753, "structure_is_from": "the Materials Project"}], "energy_above_that_mixture_meV_per_atom": -33}, "structure": {"cell": {"a": 4.473, "c": 17.102}, "sites": [["La", "4e", 0, 0, 0.1729], ["Sc", "4c", 0, 0.5, 0], ["Sn", "4e", 0, 0, 0.3767], ["O", "2a", 0, 0, 0]], "relaxed_in": "r²SCAN", "before_relaxation": {"source": "a calculated one from the Alexandria database", "space_group": "I4/mmm", "cell": {"a": 4.502, "c": 16.945}, "sites": [["La", "4e", 0, 0, 0.1707], ["Sc", "4c", 0, 0.5, 0], ["Sn", "4e", 0, 0, 0.3748], ["O", "2a", 0, 0, 0]]}}, "notes_on_the_results": {"notes": ["A rougher run with slight opposed spins ended close enough in energy to parallel spins that those may not be the lowest, so the kind of order isn't decided.", "The formation energy is relative to double hcp La, hcp Sc (ferromagnetic in r²SCAN, unlike the real metal; the moments lower that metal by about 40 meV per Sc atom), grey Sn and O₂ molecules.", "The relaxed crystal is itself among the listed phases, one from Alexandria."]}, "run_times": {"relaxation_and_ground_state": ["The learned potential PET-MAD, first guess at the structure, which DFT may not use (7 atoms): 13 s on 4 vCPUs (AMD EPYC).", "r²SCAN single point, 10 runs: from 10 s (7 atoms, 243 k-points, light settings) to 54 s (14 atoms, 100 k-points, spin-polarised, light settings) on 4 vCPUs (AMD EPYC), summing to 3.7 min.", "r²SCAN single point, 5 runs (spin-polarised, light settings): from 15 s (14 atoms, 100 k-points) to 53 s (28 atoms, 72 k-points) on 16 vCPUs (AMD EPYC), summing to 2.2 min.", "r²SCAN relaxation (7 atoms, 243 k-points, spin-polarised, 6 steps): 14 s on 16 vCPUs (AMD EPYC).", "r²SCAN relaxation (7 atoms, 243 k-points, 6 steps): 25 s on 4 vCPUs (AMD EPYC).", "r²SCAN single point with band energies (7 atoms, 512 k-points, bands at 157 k-points, spin-polarised): 19 s on 16 vCPUs (AMD EPYC).", "r²SCAN single point with density of states (7 atoms, 147 k-points, 1,176-point k-mesh for the density of states, spin-polarised): 12 s on 16 vCPUs (AMD EPYC).", "r²SCAN+SOC single point with density of states (7 atoms, 147 k-points, 1,176-point k-mesh for the density of states): 78 s on 16 vCPUs (AMD EPYC).", "Together these used 85 vCPU-minutes."]}}